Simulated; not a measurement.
{"formula": "TaW2Se4S2", "space_group": "R3m", "property": "orbital make-up of the electronic states", "method": {"name": "r²SCAN+rVV10, with Löwdin's projections of the states", "program": "our DFT code", "known_error": "In our tests on 61 crystals, our DFT code and VASP agreed within 0.05 eV on a centre and 1 point on a share nine times in ten, but another choice of orbitals often changes a share by 10 to 60% of itself, and typically moves a centre by 0.1 eV, or by 0.3 for an early metal's d and 0.7 for a metal's p."}, "notes": ["Our DFT code projects the states on free atoms' orbitals, made orthogonal by Löwdin's method, and our own script averages over energy, so counts and shares are approximate.", "A shell's centre is the mean energy of the middle 80% of its filled states, over all its element's atoms, and its marks are the means around their 10% and 90% points. Its count includes its share of the bonds, so a formally empty shell has one too.", "Energies are from the Fermi level, and states are counted down to −17 eV. A shell may have gaps between its marks, so its centre is a mean and needn't be a level. Weight in a distant band can pull a mark far out, and the centre too.", "Densities of states are of both spins, and are converged to about 5%, except beside narrow peaks and in dips. Those at the Fermi level are averaged over about 0.1 eV, so beside a steep edge they take in its tail.", "The rest of the states lies in shells that aren't named, such as most elements' outer s, or in no orbital, as between the atoms. Most metals' empty p shells aren't projected on, so their neighbours' counts and shares take in part of that weight.", "These states are calculated without spin–orbit coupling, which would split Se 4p, Ta 5d and W 5d."], "caution": "The crystal's structure or ground state is in some doubt; see the notes after the results.", "structure": {"cell": {"a": 3.311, "c": 57.522}, "sites": [["Ta", "3a", 0, 0, 0], ["W", "3a", 0, 0, 0.2238], ["W", "3a", 0, 0, 0.4438], ["Se", "3a", 0, 0, 0.0816], ["Se", "3a", 0, 0, 0.1393], ["Se", "3a", 0, 0, 0.5283], ["Se", "3a", 0, 0, 0.586], ["S", "3a", 0, 0, 0.3062], ["S", "3a", 0, 0, 0.3605]], "relaxed_in": "r²SCAN+rVV10", "starting_structure": "a calculated one from the Alexandria database"}, "values": {"filled_shells": {"Ta 5d": {"electrons_per_atom": 3.8, "centre_eV": null, "lower_mark_eV": null, "upper_mark_eV": -0.4}, "W 5d": {"electrons_per_atom": 5.0, "centre_eV": -2.97, "lower_mark_eV": null, "upper_mark_eV": -0.7}, "Se 4p": {"electrons_per_atom": 4.2, "centre_eV": -3.51, "lower_mark_eV": -5.9, "upper_mark_eV": -1.3}, "S 3p": {"electrons_per_atom": 4.4, "centre_eV": -3.37, "lower_mark_eV": -5.6, "upper_mark_eV": -1.5}}, "states_at_the_fermi_level_per_eV_per_atom": 0.26, "mean_states_per_eV_per_atom_in_ranges_from_the_fermi_level": {"−1.5 to 0 eV": 0.48, "−0.3 to 0 eV": 0.28, "0 to 0.3 eV": 0.2, "0 to 1.5 eV": 0.074}, "shares_at_the_fermi_level_percent": {"Ta 5d": 61, "S 3p": 16, "W 5d": 12, "Se 4p": 5, "the rest": 6}, "states_at_the_fermi_level_per_eV_per_atom_of_its_element": {"Ta 5d": 1.43, "W 5d": 0.14, "Se 4p": 0.029, "S 3p": 0.19}}, "ground_state": {"method": "r²SCAN+rVV10", "program": "our DFT code", "energy_above_hull_meV_per_atom": 8, "magnetic_order": "ferromagnetic", "kind_of_order_is_decided_in_this_method": false}, "notes_on_the_results": {"notes": ["Part of Ta 5d lies far down, among the s bands, which pull its lower mark down to −9.9 eV, and can pull its centre too, which comes out at −3.51 eV, so neither is given as a value.", "Part of W 5d lies far down, among the s bands, which pull its lower mark down to −8.0 eV, so that isn't given as a value.", "Within 1.5 eV of the Fermi level the density of states, per eV and atom and averaged over about 0.1 eV, is highest (0.77) at −0.90 eV. It stays above half of that from −1.18 to −0.38 eV. Within 1.5 eV of the Fermi level it is lowest (0.012) at +1.40 eV.", "The remaining notes are on the crystal's structure and ground state.", "The crystal's relaxation moved far from the starting structure.", "The crystal's relaxation began in space group P3m1 with 9 atoms in the primitive cell, and didn't keep that symmetry.", "The magnetic order is undecided, since the lowest states are too close to rank with confidence. DFT often gives a metal weak moments that the real one lacks, so this one's may not be real."]}, "run_times": {"this_property": ["Our DFT code, r²SCAN+rVV10 single point with density of states (9 atoms, 432 k-points, 2,116-point k-mesh for the density of states, spin-polarised): 8.7 min on 16 vCPUs (AMD EPYC).", "Our DFT code, r²SCAN+rVV10 single point with density of states (9 atoms, 1,083 k-points, 2,116-point k-mesh for the density of states, spin-polarised): 12 min on 32 vCPUs (AMD EPYC).", "Together these used 8.8 vCPU-hours."]}}